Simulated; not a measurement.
{"formula": "La4AgSnO", "space_group": "Cmcm", "property": "optical response and colour of a metal", "method": {"name": "r²SCAN", "program": "dft", "known_error": "In our tests on 21 metals, its reflectance near 633 nm missed the measured one by 4 percentage points in the median, but by 19 to 28 in copper, TiN and AuAl₂, and in an earlier test by 38 in VN."}, "notes": ["The spectrum is that of independent particles, without local fields or spin–orbit coupling. The free electrons' damping isn't calculated, but taken as 0.1 eV. The transitions between bands are smeared by 0.1 eV, and their lifetimes, which would smooth peaks and dips, are left out.", "A reflectance is a flat surface's at normal incidence, and the colour is that of its mirror reflection in daylight. They and ε are means over polarisations. The film is free-standing and has that mean ε, and the sunlight is AM1.5G. The sphere is far smaller than the wavelength, and a value for a range is a mean over photon energy.", "r²SCAN misplaces the f levels of La, so the transitions from or to them are unreliable.", "The lowest plasmon is taken as the first energy at which ε₁ rises through zero with an ε₂ under 2, or under 5 if that zero is sharp. The strongest peak of energy loss can lie far higher. Over 8 eV ε₁ often grazes zero, so the plasmon can be many eV wide, and another zero could have counted. Its energy hasn't been tested against measurement."], "values": {"unscreened_plasma_energy_of_free_electrons_eV": 1.69, "least_unscreened_plasma_energy_over_polarisations_eV": 1.55, "polarisation_of_plasmon_and_onset": "along c", "lowest_plasmon_eV": 8.68, "interband_onset_eV": null, "reflectance_percent": {"450 nm": 41, "550 nm": 44, "633 nm": 49, "650 nm": 50}, "permittivity_at_633_nm": {"ε1": -1.8, "ε2": 12}, "interband_ε2": {"0.5 eV": 53, "0.75 eV": 40, "1 eV": 27, "1.25 eV": 26, "1.5 eV": 21, "2 eV": 12, "3 eV": 8.2, "5 eV": 6.0}, "plasmonic_quality_−ε1/ε2_at_633_nm": 0.15, "colour_CIELAB": {"L*": 73, "a*": 1, "b*": 3, "C*": 4}, "sunlight_absorbed_by_an_opaque_piece_percent": 48, "daylight_through_a_10_nm_film_percent": 37, "width_of_hyperbolic_range_eV": 0.0, "absorption_of_a_small_sphere_in_water_um2_per_um3": {"400 to 700 nm": 24, "700 to 1350 nm": 6.5}, "mean_interband_ε2_from_800_to_2500_nm": 32}, "structure": {"cell": {"a": 6.939, "b": 16.809, "c": 6.961}, "sites": [["La", "4c", 0, 0.059, 0.25], ["La", "4c", 0, 0.4207, 0.25], ["La", "8d", 0.25, 0.25, 0], ["Ag", "4c", 0, 0.8795, 0.25], ["Sn", "4c", 0, 0.6115, 0.25], ["O", "4c", 0, 0.2612, 0.25]], "relaxed_in": "r²SCAN", "starting_structure": "a calculated one from the Alexandria database"}, "ground_state": {"method": "r²SCAN", "program": "dft", "energy_above_hull_meV_per_atom": 63, "magnetic_order": "none"}, "notes_on_the_results": {"notes": ["The free electrons' plasma energy is 1.69 eV (1.6 along a, 1.5 along b and 1.9 along c). The plasmon is given for light polarised along c, where the crystal conducts best. That polarisation's ε₁ first rises through zero at 0.18 eV, but with an ε₂ of 124 that is too damped to count as a plasmon. The lowest zero that is sharp, or has little loss, is the plasmon at 8.68 eV.", "Up to 8 eV, the mean ε₂ of the transitions between bands has a local peak of 6.9 at 5.3 eV. For light polarised along c, the ε₂ of the transitions between bands is already over 1 at 0.3 eV, the lowest energy that is looked at, so no onset is given. A clear window, in which it stays under 1 just above the plasmon, is looked for only where the plasmon lies under 5 eV.", "The absorption of a small sphere of it in water has no strong, clear peak between 0.5 and 5 eV, but rises to 54 μm² per μm³ by 5 eV. The sphere's plasmon needs ε₁ near −3.5 and a small ε₂.", "From 2.63 eV to 4.23 eV, ε₁ is negative for one polarisation and positive for another, and that is the widest of several such stretches. But to count as hyperbolic it has to be larger in size than ε₂ in both, and no such range is 0.05 eV wide. Within that stretch it comes nearest at 2.88 eV, where ε is −0.27 + 8.2i along a, −2.4 + 10i along b and 0.97 + 8.4i along c."]}, "run_times": {"this_property": ["r²SCAN single point with independent-particle optics (14 atoms, 160 k-points, 80-point k-mesh for the optics, 290 bands, k·p interpolation between the k-points): 7.3 min on 4 vCPUs (Intel Xeon)."]}}